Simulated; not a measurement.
{"formula": "BaAg2HfF8", "space_group": "P2/m", "property": "elastic stiffness", "method": {"name": "r²SCAN, from the stresses under strains of about 1% with the atoms relaxed, at 0 K", "program": "dft", "known_error": "In our tests of r²SCAN on semiconductors and insulators without moments, the bulk modulus was typically 6% from the measured one (167 crystals), and the shear modulus 4%, mostly too high (57)."}, "notes": ["The constants are the independent ones, in Voigt's notation, with x along a and y in the plane of a and b.", "The first three moduli are a polycrystal's, as Hill's means of Reuss's and Voigt's bounds, and they give the sound speeds and the Debye temperature. The hydrostatic bulk modulus is a single crystal's, in the limit of zero pressure. The minimum conductivity is Cahill's estimate of what vibrations alone would carry in the same solid fully disordered, at high temperature, and isn't the crystal's.", "An elastically stable crystal can still have unstable vibrations.", "The values leave out spin–orbit coupling.", "The remaining notes are on the crystal's structure and ground state.", "r²SCAN puts Cu's and Ag's filled d levels too high, so such a compound's gap is typically 1 to 2 eV too narrow, and can close."], "caution": "Some of these results are doubtful; see the notes after them.", "values": {"bulk_modulus_GPa": 41.0, "shear_modulus_GPa": 14.0, "young_modulus_GPa": 37.7, "poisson_ratio": 0.35, "elastically_stable": true, "elastic_constants_GPa": {"C11": 55.4, "C12": 34.9, "C13": 28.1, "C22": 115, "C23": 35.7, "C33": 62.7, "C44": 9.5, "C55": 12.9, "C66": 12.6, "C15": -8.4, "C25": -7.1, "C35": -13.2, "C46": -3.6}, "density_g_per_cm3": 5.84, "hydrostatic_bulk_modulus_GPa": 34.2, "bulk_modulus_bounds_GPa": [34.2, 47.8], "shear_modulus_bounds_GPa": [12.0, 15.9], "universal_anisotropy_index": 2.0, "bulk_over_shear_modulus": 2.93, "young_moduli_along_x_y_z_GPa": [38.4, 85.8, 38.6], "linear_compressibilities_along_x_y_z_per_TPa": [13.5, 1.75, 14.0], "longitudinal_sound_speed_km_per_s": 3.2, "transverse_sound_speed_km_per_s": 1.55, "mean_sound_speed_km_per_s": 1.74, "debye_temperature_K": 205, "minimum_lattice_thermal_conductivity_W_per_m_K": 0.55}, "structure": {"cell": {"a": 4.454, "b": 7.858, "c": 5.586, "beta": 95.83}, "sites": [["Ag", "2i", 0, 0.2472, 0], ["Ba", "1g", 0.5, 0, 0.5], ["Hf", "1h", 0.5, 0.5, 0.5], ["F", "2m", -0.0207, 0, 0.2459], ["F", "2n", 0.1121, 0.5, 0.2834], ["F", "4o", 0.3922, 0.3061, 0.7121]], "relaxed_in": "r²SCAN", "starting_structure": "a calculated one from the Alexandria database"}, "ground_state": {"method": "r²SCAN", "program": "dft", "energy_above_hull_meV_per_atom": 97, "magnetic_order": "none"}, "notes_on_the_results": {"notes": ["The crystal is so anisotropic that its polycrystal's bulk modulus, and what follows from that, is only a rough guide."]}, "run_times": {"this_property": ["r²SCAN relaxation in a fixed cell for the elastic constants, 9 runs (12 atoms, 108 k-points): from 8 s (1 step) to 18 s (4 steps) on 16 vCPUs (AMD EPYC), summing to 2.1 min."]}}